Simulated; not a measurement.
{"formula": "Na2CrH2F8", "space_group": "C2/m", "property": "dielectric response", "method": {"name": "r²SCAN+U (U = 1 eV on Cr) finite displacements for the vibrations and the Born charges, by forces and Berry phases, and HSE06 perturbation theory for the electronic permittivity, at 0 K, in its magnetic order", "program": "dft", "known_error": "In our tests of this method on magnetic insulators in which HSE06 gave a value, most of them with a U, the electronic permittivity was typically 5% from the measured one (12 crystals, whose mean errors reached 10%), and the static one typically 7% (15, many measured at room temperature, whose mean errors reached 21%), but no tested crystal was molecular or hydrogen-bonded."}, "notes": ["Perturbation theory here doesn't take r²SCAN with spin, so the electronic permittivity is HSE06's, on the same structure.", "Any group that turns in the real crystal, and would add to the static permittivity, is held here in one orientation.", "The indices and the reflectance, at normal incidence, hold well below the gap and above the vibrations, and the polarisability is by Clausius and Mossotti's relation. A single permittivity is a mean over directions, and the single index and the reflectance follow from the mean electronic permittivity. The principal indices are listed lowest first, and the birefringence is their spread.", "Tensors have x along a and y in the plane of a and b, and a Born tensor is that of the atom at its site's listed position, with a row for each direction of the field. An element's sites are numbered in the structure's order.", "The listed frequencies are harmonic, at Γ and transverse, with each degenerate set given once. Stability away from Γ wasn't calculated.", "The remaining notes are on the crystal's structure and ground state.", "In our tests on five chlorides and bromides, the gap in r²SCAN with a U was up to 1.5 eV too narrow. We have tested no fluoride, whose gap may be several eV too narrow.", "r²SCAN+U can choose the wrong magnetic order, or give one to a crystal that really has none."], "caution": "Some of these results are doubtful; see the notes after them.", "structure": {"cell": {"a": 7.347, "b": 7.891, "c": 5.361, "beta": 115.1}, "sites": [["Na", "4g", 0, 0.2622, 0], ["Cr", "2c", 0, 0, 0.5], ["H", "4i", 0.3446, 0, 0.2768], ["F", "4i", 0.142, 0, 0.2784], ["F", "4i", 0.4577, 0, 0.2298], ["F", "8j", 0.1606, 0.1618, 0.7236]], "relaxed_in": "r²SCAN+U (U = 1 eV on Cr)", "starting_structure": "a calculated one from the Materials Project"}, "values": {"static_permittivity": 5.75, "electronic_permittivity": 2.12, "ionic_permittivity": 3.63, "refractive_index": 1.46, "principal_refractive_indices": [1.45, 1.451, 1.468], "birefringence": 0.018, "reflectance_below_the_gap": 0.035, "electronic_polarisability_Å3_per_formula_unit": 9.14, "static_permittivity_tensor": [[5.51, 0, 0.31], [0, 5.56, 0], [0.31, 0, 6.18]], "electronic_permittivity_tensor": [[2.15, 0, 0.01], [0, 2.11, 0], [0.01, 0, 2.11]], "born_charges_e": [{"site": "Na", "mean": 1.16, "tensor": [[1.07, 0, 0.01], [0, 1.16, 0], [0.02, 0, 1.24]]}, {"site": "Cr", "mean": 3.8, "tensor": [[3.57, 0, 0.07], [0, 3.96, 0], [0.28, 0, 3.87]]}, {"site": "H", "mean": 0.86, "tensor": [[1.6, 0, -0.08], [0, 0.5, 0], [-0.27, 0, 0.49]]}, {"site": "F1", "mean": -1.09, "tensor": [[-1.8, 0, 0.56], [0, -0.57, 0], [0.57, 0, -0.89]]}, {"site": "F2", "mean": -0.81, "tensor": [[-1.16, 0, 0.1], [0, -0.63, 0], [0.15, 0, -0.64]]}, {"site": "F3", "mean": -1.01, "tensor": [[-0.75, -0.35, -0.31], [-0.32, -1.22, -0.57], [-0.31, -0.54, -1.07]]}], "infrared_active_frequencies_cm-1": [128, 132, 159, 191, 193, 200, 226, 228, 250, 305, 313, 375, 508, 603, 616, 760, 879, 3179], "permittivity_that_each_adds": [0.09, 0.4, 0.87, 0.51, 0.32, 0.16, 0.04, 0.06, 0.03, 0.02, 0.02, 0.03, 0.42, 0.25, 0.19, 0.1, 0.06, 0.06], "other_optical_frequencies_cm-1": [82, 109, 135, 142, 166, 170, 186, 216, 281, 284, 312, 324, 484, 513, 618, 860, 880, 3200], "highest_polar_longitudinal_frequency_cm-1": 3310}, "ground_state": {"method": "r²SCAN+U", "program": "dft", "energy_above_hull_meV_per_atom": 0, "magnetic_order": "ferromagnetic", "kind_of_order_is_decided_in_this_method": false}, "notes_on_the_results": {"notes": ["Of the 3.63 that the ions add to the mean permittivity, 0.87 comes from the vibration at 159 cm⁻¹ (kinetic energy 77% Na and 20% F), 0.51 from that at 191 cm⁻¹ (56% Na and 39% F) and 0.42 from that at 508 cm⁻¹ (50% Cr and 43% F). The lowest vibration that adds 0.1 or more is at 132 cm⁻¹ (56% F and 34% Na), and adds 0.40. The polar vibrations' mean frequency, weighted by what each adds and taken over inverse squares, is 198 cm⁻¹.", "The lowest optical vibration's kinetic energy is 96% F, and the highest one's 95% H.", "A proton lies in a short hydrogen bond, which harmonic vibrations describe poorly.", "Where the gap without exact exchange is narrow or closed, as it is here, HSE06's electronic permittivity can be far off.", "The structure's symmetry forbids piezoelectricity.", "For comparison, the crystal was relaxed again and calculated wholly in PBEsol, with a U of 2.8 eV on Cr. Its volume there is 3.4% larger. Its gap on the k-mesh is then 1.26 eV. That gives a mean electronic permittivity of 2.28 and a static one of 6.55, with the lowest vibration at 61 cm⁻¹. That relaxation, and any run in PBEsol with phonons or Berry phases, count in this record's times, but not in its values.", "The remaining notes are on the crystal's structure and ground state.", "The magnetic order is undecided, since the lowest states are too close to rank with confidence.", "The gap depends on the order: in r²SCAN+U and on the same k-points, another state, with opposed spins and no net moment, has a gap that is 0.07 eV wider."]}, "run_times": {"this_property": ["r²SCAN+U finite-difference Γ-point phonons with their ground state (13 atoms, 160 k-points, spin-polarised): 3.9 min on 16 vCPUs (AMD EPYC).", "r²SCAN+U single point with Berry-phase polarisation, 24 runs (13 atoms, 7×7×7 k-mesh, spin-polarised): 12 to 36 s each on 16 vCPUs (AMD EPYC), summing to 11 min.", "HSE06 single point (13 atoms, 60 k-points, spin-polarised): 3.7 min on 16 vCPUs (AMD EPYC).", "HSE06 DFPT permittivity and Born charges with their ground state (13 atoms, 60 k-points, further k-points of its own for the field's response, spin-polarised): 2.3 min on 32 vCPUs (AMD EPYC).", "PBEsol+U single point, 4 runs (13 atoms, spin-polarised): from 7 s to 10 s (both of those: 75 k-points) on 4 vCPUs (AMD EPYC), summing to 32 s.", "PBEsol+U single point (13 atoms, 288 k-points, spin-polarised): 10 s on 16 vCPUs (AMD EPYC).", "PBEsol+U search for the lowest filling of the orbitals, 2 runs (13 atoms, 18 k-points, spin-polarised, light settings): 4 to 37 s each on 4 vCPUs (AMD EPYC).", "PBEsol+U relaxation (13 atoms, 75 k-points, spin-polarised, 7 steps): 11 s on 16 vCPUs (AMD EPYC).", "PBEsol+U single point with band energies, 2 runs (13 atoms, 288 k-points, spin-polarised): 13 s (bands at 125 k-points) and 14 s (bands at 44 k-points) on 16 vCPUs (AMD EPYC).", "PBEsol+U DFPT Γ-point phonons, permittivity and Born charges with their ground state (13 atoms, 160 k-points, further k-points of its own for the field's response, spin-polarised): 66 s on 16 vCPUs (AMD EPYC).", "Together these used 6.7 vCPU-hours."]}}